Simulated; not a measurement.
{"formula": "Fe4Pd15Sn", "space_group": "P4/mmm", "property": "relaxed structure and formation energy", "method": {"name": "r²SCAN", "program": "dft", "known_error": "On magnetic metals in our tests, it missed measured formation enthalpies by 0.08 eV per atom and volumes by 2% on average. Its competing phases and elements may have used any of our builds. Put on one zero, their energies agreed within 0.13 meV per atom in nine of ten, but about one magnetic run in fifty ended in another state."}, "notes": ["A learned potential took the relaxation's first steps, and DFT finished it. No distortion of lower symmetry was looked for, except any that an order of spins or orbitals brings, so the crystal may be unstable against one.", "The values with spin–orbit coupling rest on a further run, with no atom moved and the spins started along c. All the others leave it out.", "The hull is built from a list of measured and predicted phases of these elements, in the same method. Most of those were relaxed by a learned potential and then loosely by DFT, which in a few left the potential's cell as it was.", "In our tests the cohesive energies of 22 transition metals missed by 0.4 eV per atom on average, and a compound carries its elements' errors in proportion.", "The states at the Fermi level are averaged over about 0.1 eV.", "A label such as Fe1 counts that element's sites, in the structure's order.", "Our list of phases has no other structure of this formula, so none was compared.", "r²SCAN puts the magnetic metals Cr, Fe and Co too low in energy beside many of their compounds, so one that has been made can seem unstable, most of all where that element is among its competing phases. In our tests, the formation energies of CoSb, Co₂P, Zr₂Co, HfCo₂, FeGe, FeSi and Cr₃Si lay about 0.1 to 0.2 eV per atom above measured ones, but those of Pt's alloys with Cr or Fe (CrPt₃, FePt, FePt₃ and Fe₃Pt) lay about as far below. r²SCAN puts grey tin, the reference for Sn, about 0.1 eV per atom too far below white tin, the metal (against the real difference in Mehl et al., arXiv:2010.07168). So a metal's formation energy can be about 0.1 eV too high for each Sn atom, as our fit to measured intermetallics also finds, with a wide scatter. That changes its energy above the hull only where elemental Sn is a competing phase.", "r²SCAN can give a metal moments that are too large, or that the real one lacks, and can choose the wrong order."], "caution": "Some of these results are doubtful; see the notes after them.", "structure": {"cell": {"a": 3.898, "c": 19.37}, "sites": [["Fe", "2g", 0, 0, 0.2044], ["Fe", "2g", 0, 0, 0.4013], ["Pd", "1c", 0.5, 0.5, 0], ["Pd", "2e", 0, 0.5, 0.5], ["Pd", "2h", 0.5, 0.5, 0.2052], ["Pd", "2h", 0.5, 0.5, 0.4018], ["Pd", "4i", 0, 0.5, 0.107], ["Pd", "4i", 0, 0.5, 0.3037], ["Sn", "1a", 0, 0, 0]], "relaxed_in": "r²SCAN", "before_relaxation": {"source": "a calculated one from the Alexandria database", "space_group": "P4/mmm", "cell": {"a": 3.944, "c": 19.405}, "sites": [["Fe", "2g", 0, 0, 0.2054], ["Fe", "2g", 0, 0, 0.4006], ["Pd", "1c", 0.5, 0.5, 0], ["Pd", "2e", 0, 0.5, 0.5], ["Pd", "2h", 0.5, 0.5, 0.205], ["Pd", "2h", 0.5, 0.5, 0.4019], ["Pd", "4i", 0, 0.5, 0.1068], ["Pd", "4i", 0, 0.5, 0.3036], ["Sn", "1a", 0, 0, 0]]}}, "values": {"formation_energy_eV_per_atom": -0.216, "energy_above_hull_meV_per_atom": 10, "cohesive_energy_eV_per_atom": 4.39, "band_gap_eV": 0.0, "states_at_fermi_level_per_eV_per_atom": 0.41, "unenhanced_sommerfeld_coefficient_mJ_per_K2_per_mol_of_atoms": 0.97, "density_g_per_cm3": 10.93, "volume_Å3_per_atom": 14.72, "magnetic_order": "antiferromagnetic", "kind_of_order_is_decided_in_this_method": false, "net_moment_μB_per_formula_unit": 0.0, "formation_energy_with_spin_orbit_eV_per_atom": -0.213, "band_gap_with_spin_orbit_eV": 0.0, "states_at_fermi_level_with_spin_orbit_per_eV_per_atom": 0.41, "dimensions_of_bonding": 3, "is_polar": false, "nearest_neighbours_Å": {"Fe–Pd": 2.71, "Pd–Pd": 2.72, "Pd–Sn": 2.76}, "neighbours": {"Fe1 and Fe2": "12 Pd at 2.71 to 2.76 Å [cuboctahedron]", "Pd1": "4 Sn at 2.76 Å and 8 Pd at 2.85 Å [cuboctahedron]", "Pd2, Pd3 and Pd4": "8 Pd at 2.72 to 2.76 Å and 4 Fe at 2.73 to 2.76 Å [cuboctahedron]", "Pd5": "2 Fe at 2.71 Å, 8 Pd (2 at 2.72, 4 at 2.76 and 2 at 2.85 Å) and 2 Sn at 2.85 Å [cuboctahedron]", "Pd6": "4 Fe (2 at 2.72 and 2 at 2.74 Å) and 8 Pd (2 at 2.72, 2 at 2.73 and 4 at 2.76 Å) [cuboctahedron]", "Sn": "12 Pd (4 at 2.76 and 8 at 2.85 Å) [cuboctahedron]"}, "shortest_distances_of_other_pairs_Å": {"Fe–Fe": 3.81, "Sn–Sn": 3.9, "Fe–Sn": 3.96}, "lowest_mixture_of_other_formulas": [{"formula": "Fe2Pd7", "space_group": "Fmmm", "share_of_atoms": 0.6, "formation_energy_eV_per_atom": -0.157, "structure_is_by_analogy": true}, {"formula": "FePd2", "space_group": "I4/mmm", "share_of_atoms": 0.2, "formation_energy_eV_per_atom": -0.161, "structure_is_from": "Alexandria"}, {"formula": "Pd3Sn", "space_group": "Pm-3m", "share_of_atoms": 0.2, "formation_energy_eV_per_atom": -0.5, "structure_is_from": "the Materials Project"}], "energy_above_that_mixture_meV_per_atom": 10}, "notes_on_the_results": {"notes": ["The formation energy is relative to ferromagnetic bcc Fe, fcc Pd (ferromagnetic in r²SCAN, unlike the real metal; the moments lower that metal by about 10 meV per Pd atom) and grey Sn.", "The magnetic order is undecided, since the lowest states are too close to rank with confidence."]}, "run_times": {"relaxation_and_ground_state": ["The learned potential PET-OMat, first guess at the structure, which DFT may not use (20 atoms): 10 s on 4 vCPUs (AMD EPYC).", "r²SCAN single point, 2 runs (20 atoms): 32 s (144 k-points, light settings) and 37 s (32 k-points, spin-polarised) on 4 vCPUs (Intel Xeon).", "r²SCAN single point, 35 runs (spin-polarised): from 14 s (20 atoms, 162 k-points, light settings) to 6.2 min (40 atoms, 392 k-points) on 16 vCPUs, summing to 39 min.", "r²SCAN relaxation (20 atoms, 128 k-points, spin-polarised, 5 steps): 43 s on 16 vCPUs (Intel Xeon).", "r²SCAN single point with band energies (40 atoms, 392 k-points, bands at 74 k-points, spin-polarised): 5.5 min on 16 vCPUs (Intel Xeon).", "r²SCAN single point with density of states (40 atoms, 64 k-points, 512-point k-mesh for the density of states, spin-polarised): 82 s on 16 vCPUs (AMD EPYC).", "r²SCAN+SOC single point with density of states (40 atoms, 64 k-points, 512-point k-mesh for the density of states): 13 min on 16 vCPUs (Intel Xeon).", "Together these used 16 vCPU-hours."]}}